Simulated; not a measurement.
{"formula": "LaMgBi2", "space_group": "P4/mmm", "property": "Bader charges", "method": {"name": "r²SCAN+rVV10, with Bader's analysis of the density", "program": "our DFT code", "known_error": "In our tests on over 100 crystals, our DFT code's and VASP's mean charges of an element differed by 0.01 e in the median, and by about 0.3 e at most, in perchlorates, where our DFT code's match a calculation with all the electrons."}, "notes": ["A Bader charge is not an oxidation state: in a salt it's usually smaller, and in an alloy it also counts how the atoms share the space.", "Our own script averages the atoms' charges, and gives any maximum of the density on a bond between two like atoms of a non-metal or metalloid to those atoms.", "Electrons between the atoms, as in an electride, count as an atom's unless the density has a maximum there.", "The values leave out spin–orbit coupling."], "caution": "The crystal's structure or ground state is in some doubt; see the notes after the results.", "values": {"mean_charges_e": {"La": 1.35, "Mg": 1.21, "Bi": -1.28}, "mean_basin_volumes_Å3": {"La": 24.1, "Mg": 11.5, "Bi": 40.6}}, "structure": {"cell": {"a": 5.167, "c": 4.373}, "sites": [["La", "1a", 0, 0, 0], ["Mg", "1c", 0.5, 0.5, 0], ["Bi", "2e", 0, 0.5, 0.5]], "relaxed_in": "r²SCAN+rVV10", "starting_structure": "a calculated one from the Alexandria database"}, "ground_state": {"method": "r²SCAN+rVV10", "program": "our DFT code", "energy_above_hull_meV_per_atom": 145, "magnetic_order": "none"}, "notes_on_the_results": {"notes": ["The remaining notes are on the crystal's structure and ground state.", "Another structure of this formula, one from Alexandria in space group P4/nmm, lies 97 meV per atom below the crystal."]}, "run_times": {"this_property": ["Our DFT code, r²SCAN+rVV10 single point with Bader charges (4 atoms, 1,782 k-points): 37 s on 4 vCPUs (Intel Xeon)."]}}